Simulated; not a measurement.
{"formula": "CaCuIrO5", "space_group": "P1", "property": "magnetic ground state among collinear orders", "method": {"name": "r²SCAN", "program": "dft", "known_error": "On oxides and halides that come out as metals without a U in our tests, it told rightly whether a magnet has a net moment or is an antiferromagnet in 25 of 44, and gave moments to 32 of 38 that have no magnetic order. Its competing phases and elements may have used one too. Put on one zero, their energies agreed within 0.13 meV per atom in nine of ten, but about one magnetic run in fifty ended in another state."}, "notes": ["The moments are spins alone, and a site's is that within a sphere whose radius is about 0.4 of its atom's shortest bond. That holds only a third to three quarters of a 4d or 5d ion's spin.", "A label such as Cu2 counts that element's sites, in the structure's order.", "The values with spin–orbit coupling rest on a further run, with no atom moved and the spins started along c. All the others leave it out.", "r²SCAN binds monovalent Cu in oxides too weakly against divalent Cu and the metal, by about 0.1 eV for each Cu atom in our test against measurement. So it makes Cu₂O unstable against CuO and Cu, though the real one is stable.", "Without a U, r²SCAN can turn an insulating oxide or halide with moments into a metal.", "The magnetic orders were compared without spin–orbit coupling, which is strong on Ir, and can change which is lowest.", "r²SCAN can give a metal moments that are too large, or that the real one lacks, and can choose the wrong order."], "caution": "Some of these results are doubtful; see the notes after them.", "values": {"magnetic_order": "ferrimagnetic", "kind_of_order_is_decided_in_this_method": false, "net_moment_μB_per_formula_unit": 0.97, "magnetisation_T": 0.12, "site_moments_μB": {"Cu2": 0.62, "Cu1": -0.44, "Ir2": 0.89, "Ir1": -0.27, "O5": 0.1, "O8": 0.06, "O4": -0.11, "O9": 0.19, "O6": 0.05, "O7": 0.27, "O1": 0.13, "O2": 0.27, "O3": -0.2}, "spin_polarisation_at_fermi_level_percent": -49, "with_spin_orbit": {"sizes_of_spin_moments_μB": {"Cu": {"from": 0.46, "to": 0.61}, "Ir": {"from": 0.23, "to": 0.77}, "O": {"from": 0.02, "to": 0.26}}, "net_spin_moment_μB_per_formula_unit": 0.84}, "without_it_on_the_same_k_points": {"sizes_of_spin_moments_μB": {"Cu": {"from": 0.44, "to": 0.62}, "Ir": {"from": 0.27, "to": 0.89}, "O": {"from": 0.03, "to": 0.27}}, "net_spin_moment_μB_per_formula_unit": 0.97}, "list_of_orders": [{"order": "the ground state's order (spins opposed in half of the Cu–Ir pairs at 3.41 Å, half at 3.47 Å, all of the Ir–Ir pairs at 3.59 Å, all of the Cu–Cu pairs at 4.01 Å and all at 4.93 Å)", "energy_meV_per_magnetic_atom": -11.8}, {"order": "spins opposed in none of the Cu–Ir pairs at 3.41 Å, half at 3.47 Å, all of the Ir–Ir pairs at 3.59 Å, half of the Cu–Cu pairs at 4.01 Å and all at 4.93 Å", "energy_meV_per_magnetic_atom": -4.5}, {"order": "spins opposed in half of the Cu–Ir pairs at 3.41 Å, half at 3.47 Å, all of the Ir–Ir pairs at 3.59 Å, none of the Cu–Cu pairs at 4.01 Å and all at 4.93 Å", "energy_meV_per_magnetic_atom": -1.3}, {"order": "parallel spins (0.4 μB on Ir)", "energy_meV_per_magnetic_atom": 0}, {"order": "spins opposed in all of the Cu–Ir pairs at 3.41 Å, half at 3.47 Å, all of the Ir–Ir pairs at 3.59 Å, half of the Cu–Cu pairs at 4.01 Å and all at 4.93 Å (0.4 μB on Cu)", "energy_meV_per_magnetic_atom": 0.8}, {"order": "Cu opposed to Ir (spins opposed in all of the Cu–Ir pairs at 3.41 Å, all at 3.47 Å, none of the Ir–Ir pairs at 3.59 Å, none of the Cu–Cu pairs at 4.01 Å and none at 4.93 Å) (0.3 μB on Cu and 0.7 μB on Ir)", "energy_meV_per_magnetic_atom": 22}]}, "structure": {"cell": {"a": 5.37, "b": 5.774, "c": 7.181, "alpha": 106.41, "beta": 97.24, "gamma": 111.82}, "sites": [["Ca", "1a", 0, 0, 0], ["Ca", "1a", 0.2986, 0.6308, 0.5906], ["Cu", "1a", 0.3047, 0.6071, 0.0549], ["Cu", "1a", 0.9698, 0.003, 0.5239], ["Ir", "1a", 0.6468, 0.3135, 0.2953], ["Ir", "1a", 0.647, 0.3192, 0.7977], ["O", "1a", 0.0298, 0.5612, 0.8288], ["O", "1a", 0.2718, 0.0811, 0.7643], ["O", "1a", 0.3598, 0.9724, 0.1913], ["O", "1a", 0.3847, 0.4572, 0.2328], ["O", "1a", 0.5317, 0.3552, 0.5455], ["O", "1a", 0.5811, 0.6252, 0.9144], ["O", "1a", 0.7168, 0.01, 0.6814], ["O", "1a", 0.7693, 0.2777, 0.0479], ["O", "1a", 0.9186, 0.183, 0.3624], ["O", "1a", 0.9366, 0.6591, 0.4049]], "relaxed_in": "r²SCAN", "starting_structure": "a calculated one from the Alexandria database"}, "ground_state": {"method": "r²SCAN", "program": "dft", "energy_above_hull_meV_per_atom": 66}, "notes_on_the_results": {"notes": ["By their coarse meshes of k-points, the list's energies can be several meV off.", "The polarisation is averaged over about 0.1 eV, and is negative since it favours the minority spin.", "The crystal's relaxation began in space group C2/c with 16 atoms in the primitive cell, and didn't keep that symmetry.", "The magnetic order is undecided, since the lowest states are too close to rank with confidence. One of them has opposed spins and no net moment, and the values are for another.", "This is the lowest state found from 11 collinear starts. The list's distances and energies, per magnetic atom, are from rougher runs with fewer k-points, on the structure relaxed from parallel spins. With the two compared states relaxed and with the full k-points, this state lies 172 meV per magnetic atom below parallel spins. The list leaves out further states, from +0.3 up. The atoms that count as magnetic here are half of the Cu and half of the Ir.", "This order ends lower than in the list, after a relaxation that strains the crystal by up to 6.2% and shifts atoms by up to 0.39 Å.", "This order would keep the crystal's symmetry, but gains by a distortion that changes it, to which another order led.", "The majority spin has a gap of 0.18 eV, with the Fermi level within 0.05 eV of its lower edge."]}}